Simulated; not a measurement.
{"formula": "YSnO2N", "space_group": "P6_3cm", "property": "elastic stiffness", "method": {"name": "r²SCAN, from the stresses under strains of about 1% with the atoms relaxed, at 0 K", "program": "dft", "known_error": "In our tests of r²SCAN on semiconductors and insulators without moments, the bulk modulus was typically 6% from the measured one (167 crystals), and the shear modulus 4%, mostly too high (57)."}, "notes": ["The constants are the independent ones, in Voigt's notation, with x along a and y in the plane of a and b.", "The first three moduli are a polycrystal's, as Hill's means of Reuss's and Voigt's bounds, and they give the sound speeds and the Debye temperature. The hydrostatic bulk modulus is a single crystal's, in the limit of zero pressure. The minimum conductivity is Cahill's estimate of what vibrations alone would carry in the same solid fully disordered, at high temperature, and isn't the crystal's.", "An elastically stable crystal can still have unstable vibrations.", "The values leave out spin–orbit coupling.", "The remaining notes are on the crystal's structure and ground state.", "The gap in r²SCAN is typically 20 to 30% too narrow, by our tests."], "values": {"bulk_modulus_GPa": 171, "shear_modulus_GPa": 84.1, "young_modulus_GPa": 217, "poisson_ratio": 0.29, "elastically_stable": true, "elastic_constants_GPa": {"C11": 269, "C12": 124, "C13": 115, "C33": 291, "C44": 97.1}, "density_g_per_cm3": 6.14, "hydrostatic_bulk_modulus_GPa": 171, "bulk_modulus_bounds_GPa": [171, 171], "shear_modulus_bounds_GPa": [83.3, 84.8], "universal_anisotropy_index": 0.09, "bulk_over_shear_modulus": 2.03, "young_moduli_along_x_y_z_GPa": [195, 195, 223], "linear_compressibilities_along_x_y_z_per_TPa": [2.0, 2.0, 1.85], "longitudinal_sound_speed_km_per_s": 6.79, "transverse_sound_speed_km_per_s": 3.7, "mean_sound_speed_km_per_s": 4.13, "debye_temperature_K": 513, "minimum_lattice_thermal_conductivity_W_per_m_K": 1.4}, "structure": {"cell": {"a": 6.196, "c": 12.369}, "sites": [["Y", "2a", 0, 0, 0], ["Y", "4b", "1/3", "2/3", 0.0381], ["Sn", "6c", 0.3335, 0, 0.2718], ["O", "6c", 0.3048, 0, 0.102], ["O", "6c", 0.3626, 0, 0.4396], ["N", "2a", 0, 0, 0.2996], ["N", "4b", "1/3", "2/3", 0.2469]], "relaxed_in": "r²SCAN", "starting_structure": "a calculated one from the Open Quantum Materials Database"}, "ground_state": {"method": "r²SCAN", "program": "dft", "energy_above_hull_meV_per_atom": 31, "magnetic_order": "none"}, "run_times": {"this_property": ["r²SCAN relaxation in a fixed cell for the elastic constants, 4 runs (30 atoms, 75 k-points, 4 steps): 25 to 70 s each on 16 vCPUs (Intel Xeon), summing to 3.1 min."]}}